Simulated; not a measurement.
{"material": "amorphous SiO₂/largely crystalline HfO₂ with an oxide layer of 50% Sm and 50% Te", "family": "dipole layers between amorphous silica and largely crystalline hafnia", "design": {"dopant": "Sm", "codopant": "Te", "share": 50}, "added_cations_1e14_per_cm2": {"Sm": 3.63, "Te": 3.63}, "method": "Learned potentials made this structure. NEP89 quenched the two films, and PET-MAD relaxed them, and then, with every mass set to 25 u, melted the middle of the stack at 5000 K, held it at 3200 K for 4.5 ps, cooled it to 1400 K in 9 ps and then to 100 K, and relaxed it. r²SCAN in our DFT code at 500 eV (PAW, Γ point, dipole correction) then relaxed it for up to 12 steps, towards 0.12 eV/Å. Atoms tagged 0 stayed where the potentials put them, and those tagged 2 moved as one body. The undoped stacks' and crystalline oxides' values were calculated beforehand in our DFT code, with the same PAW files. A threshold shift is the vacuum step of a blank, which is the same stack with a layer of HfO₂, less this stack's. The learned potential is poor for open 4f shells, so it melted Y in place of Sm, and only the DFT relaxation tells the two apart. There Sm is trivalent, with its 4f electrons held in the core, so their levels are left out of the gap.", "check_against_measurements": "This method missed its check: for six elements, differences between mean shifts were 0.32 V off, where 0.25 was allowed and predicting no change gives 0.44. That supports a large change's direction, and not its size. The other quantities are unchecked. No measured shift was compared for Sm. No measured shift was compared for Te.", "limits": "There is no silicon channel, gate metal or fixed charge, and the layer was put at the interface by hand. The potentials have no explicit long-range electrostatics. PET-MAD's energies favour large dipoles more than r²SCAN's do, so it probably exaggerates differences between layers. The slab's free faces can set its gap. The melt's height is fixed by an assumed volume for each oxide, which the added thickness mostly repeats.", "note": "This is one small glass. Its step scatters from glass to glass by 0.6 to 1.2 V, depending on the layer, so only the mean of many is a prediction. A state's shares are as our DFT code divides it among the atoms, and another division would give other shares.", "caution": "Some of these results are doubtful; see the notes after them.", "zero_of_the_shifts": "The blank only adds HfO₂ to HfO₂, which should shift nothing, yet its vacuum step lies 0.26 ± 0.05 V from that of the stack with no layer, for an unknown cause. So the zero of these shifts is unsure by about that much, and those from the blank were mostly more negative than the measured ones.", "threshold_shift_of_all_cells_V": {"mean": -0.492, "standard_error": 0.078, "cells": 128, "mean_from_the_stack_with_no_layer": -0.228}, "r2SCAN": {"vacuum_step_hafnia_less_silica_eV": -0.456, "slab_gap_eV": 3.117, "highest_filled_state_shares": {"Si": 0.0, "O": 0.94, "Hf": 0.05, "Sm": 0.01, "Te": 0.0}, "lowest_empty_state_shares": {"Si": 0.03, "O": 0.45, "Hf": 0.0, "Sm": 0.0, "Te": 0.51}, "threshold_shift_V": -1.565, "largest_force_left_eV_per_angstrom": 0.103, "dopants": {"Sm": {"effective_coordination_number": 5.99, "oxygen_bond_angstrom": 2.346, "share_of_its_oxygens_on_Si": 0.24, "share_of_its_oxygens_on_Hf": 0.64}, "Te": {"effective_coordination_number": 3.11, "oxygen_bond_angstrom": 1.898, "share_of_its_oxygens_on_Si": 0.23, "share_of_its_oxygens_on_Hf": 0.54}}, "Si_O_Si_bridges": 45, "oxygens_on_one_Si": 6, "O_O_bonds": 0}, "structure_from_the_learned_potentials": {"cell_angstrom": [10.5, 10.5, 30.0], "elements": "Si O O Si O O Si O O O O O O O O O O O Si Si O Si O O O O Si Si O O Si O O Si Si O Si O Si Si O O O O Si Si O O O O O O O Si Si O O O Si Si Si O O Si O O O Si O O O Si O Hf Hf O Hf O O O Hf O O Hf O O O O O O Hf Hf Hf O O O O Hf O Hf Hf O O Hf Hf O O Hf O Hf Hf O Hf O Hf O Hf O O O O O Hf O O Hf O O O Hf O O O O O O O O O O O Hf O Hf O Sm Te O Te O O Te Sm O O Sm O Te O O O O Sm O O O", "tags": "1101100101110010011011110110010001000101000001111001001000110110100010101112221221122122211212112222111212211222211211112211221211212112212211121111111111111111111111", "positions_angstrom": [[4.22, 9.861, 11.644], [3.387, 6.731, 9.986], [6.627, 9.704, 5.597], [9.568, 1.163, 11.049], [7.603, 6.609, 12.319], [6.718, 4.893, 7.791], [4.509, 2.993, 8.504], [5.895, 2.892, 9.324], [7.6, 8.615, 7.889], [0.033, 0.424, 12.272], [5.13, 5.861, 11.688], [7.063, 9.62, 10.459], [5.556, 5.339, 5.454], [1.045, 4.351, 6.114], [4.106, 9.824, 10.052], [8.348, 3.036, 8.454], [1.243, 9.675, 5.728], [7.318, 4.735, 10.417], [1.15, 7.095, 13.39], [0.204, 8.68, 6.504], [4.366, 8.305, 12.046], [7.1, 10.484, 11.856], [3.462, 0.301, 16.846], [8.781, 5.234, 14.276], [4.457, 6.346, 7.573], [8.015, 1.297, 11.451], [3.822, 6.857, 11.541], [7.862, 9.688, 6.674], [9.864, 2.401, 6.417], [1.291, 4.579, 10.811], [4.021, 10.445, 8.613], [7.293, 3.114, 6.006], [2.915, 6.08, 5.48], [0.94, 3.158, 10.061], [3.371, 5.82, 8.636], [4.822, 3.277, 6.924], [7.117, 3.914, 9.034], [9.802, 0.176, 9.782], [1.555, 5.878, 6.37], [6.681, 6.065, 11.122], [3.652, 4.265, 9.053], [3.831, 10.454, 5.493], [1.917, 5.953, 7.951], [3.85, 1.557, 8.703], [6.113, 4.17, 6.452], [1.289, 9.837, 12.1], [6.643, 7.153, 9.91], [1.161, 6.52, 14.86], [5.482, 0.252, 12.141], [1.891, 1.73, 6.346], [5.171, 9.845, 7.632], [2.074, 2.26, 10.883], [8.015, 0.734, 7.162], [0.844, 2.901, 6.85], [8.805, 6.559, 13.422], [9.223, 9.119, 5.996], [2.683, 10.059, 7.778], [0.941, 3.118, 8.464], [10.35, 9.151, 9.622], [7.582, 8.405, 9.517], [2.395, 0.167, 6.291], [2.506, 6.602, 12.518], [7.83, 9.968, 13.163], [8.362, 2.306, 6.983], [1.078, 9.039, 10.702], [4.749, 7.971, 5.574], [0.517, 7.113, 6.112], [4.431, 6.442, 5.959], [9.139, 8.132, 9.957], [0.293, 8.938, 8.111], [10.028, 2.629, 10.638], [5.069, 9.499, 6.033], [0.089, 0.667, 16.181], [1.084, 1.997, 20.358], [9.194, 7.237, 19.206], [3.727, 9.053, 22.727], [4.845, 7.305, 23.016], [6.21, 0.302, 24.488], [2.3, 3.648, 20.68], [3.726, 5.558, 22.728], [4.842, 0.304, 23.013], [2.91, 2.121, 15.068], [9.222, 7.123, 17.031], [7.508, 9.047, 24.117], [3.727, 2.056, 22.726], [2.268, 0.358, 20.536], [8.978, 5.551, 22.728], [6.254, 2.048, 22.53], [8.652, 0.298, 24.538], [10.475, 5.462, 18.794], [1.147, 5.358, 20.427], [2.26, 9.052, 24.12], [1.516, 1.97, 16.724], [3.403, 3.806, 24.54], [5.834, 5.029, 15.874], [0.768, 3.275, 13.388], [8.652, 3.796, 24.537], [4.842, 3.806, 23.014], [8.657, 7.3, 24.544], [7.505, 2.047, 24.114], [6.522, 1.931, 20.349], [5.186, 9.013, 18.814], [10.319, 2.101, 18.723], [2.257, 2.054, 24.116], [4.019, 7.338, 18.935], [0.961, 3.804, 24.49], [8.979, 9.047, 22.727], [1.006, 9.251, 20.439], [0.836, 3.676, 16.454], [10.096, 7.299, 23.019], [10.092, 3.799, 23.014], [1.008, 9.042, 22.536], [7.507, 5.548, 24.117], [0.146, 7.252, 20.81], [6.539, 9.033, 20.325], [3.409, 7.306, 24.546], [3.778, 3.782, 19.272], [5.061, 3.852, 20.926], [10.305, 0.372, 20.924], [5.184, 0.292, 20.88], [6.256, 9.046, 22.532], [6.215, 7.3, 24.49], [9.015, 3.774, 19.031], [5.124, 2.22, 18.868], [6.211, 3.802, 24.488], [2.257, 5.554, 24.12], [3.68, 4.012, 17.161], [1.004, 2.048, 22.532], [7.618, 2.25, 18.514], [6.383, 3.582, 17.279], [6.255, 5.549, 22.532], [5.72, 2.082, 16.046], [1.005, 5.548, 22.534], [7.635, 3.661, 20.606], [8.297, 4.11, 17.043], [3.403, 0.305, 24.538], [8.976, 2.047, 22.724], [8.008, 5.593, 19.096], [0.966, 7.299, 24.495], [0.961, 0.304, 24.489], [2.576, 8.582, 19.318], [6.552, 5.471, 20.456], [5.119, 7.149, 20.713], [10.093, 0.298, 23.014], [10.242, 6.777, 12.625], [3.827, 0.256, 19.059], [3.981, 5.366, 15.883], [2.423, 2.138, 18.632], [4.371, 0.964, 15.342], [7.667, 8.514, 18.411], [10.22, 9.084, 18.922], [2.183, 3.644, 12.351], [10.06, 5.261, 15.962], [7.76, 7.427, 20.719], [4.014, 6.92, 16.947], [9.012, 0.321, 18.209], [8.727, 7.841, 14.514], [7.65, 8.01, 16.454], [10.292, 3.789, 20.829], [1.068, 8.824, 13.383], [7.62, 0.203, 20.07], [8.221, 9.811, 16.235], [9.56, 9.969, 14.464], [2.801, 10.412, 12.256], [5.517, 4.99, 18.711], [2.866, 5.724, 19.426]]}, "structure_after_r2SCAN": {"cell_angstrom": [10.5, 10.5, 30.0], "elements": "Si O O Si O O Si O O O O O O O O O O O Si Si O Si O O O O Si Si O O Si O O Si Si O Si O Si Si O O O O Si Si O O O O O O O Si Si O O O Si Si Si O O Si O O O Si O O O Si O Hf Hf O Hf O O O Hf O O Hf O O O O O O Hf Hf Hf O O O O Hf O Hf Hf O O Hf Hf O O Hf O Hf Hf O Hf O Hf O Hf O O O O O Hf O O Hf O O O Hf O O O O O O O O O O O Hf O Hf O Sm Te O Te O O Te Sm O O Sm O Te O O O O Sm O O O", "tags": "1101100101110010011011110110010001000101000001111001001000110110100010101112221221122122211212112222111212211222211211112211221211212112212211121111111111111111111111", "positions_angstrom": [[4.266, 9.791, 11.614], [3.452, 6.742, 9.957], [6.627, 9.704, 5.597], [9.626, 1.061, 11.116], [7.702, 6.48, 12.291], [6.718, 4.893, 7.791], [4.509, 2.993, 8.504], [5.888, 2.908, 9.334], [7.6, 8.615, 7.889], [0.114, 0.278, 12.276], [5.21, 5.782, 11.632], [7.078, 9.614, 10.402], [5.556, 5.339, 5.454], [1.045, 4.351, 6.114], [4.117, 9.784, 10.028], [8.348, 3.036, 8.454], [1.243, 9.675, 5.728], [7.401, 4.694, 10.401], [1.246, 6.845, 13.271], [0.204, 8.68, 6.504], [4.467, 8.238, 12.008], [7.135, 10.361, 11.862], [3.74, -0.508, 16.54], [8.964, 4.75, 13.917], [4.457, 6.346, 7.573], [8.092, 1.175, 11.581], [3.93, 6.794, 11.499], [7.862, 9.688, 6.674], [9.864, 2.401, 6.417], [1.362, 4.492, 10.81], [4.021, 10.445, 8.613], [7.293, 3.114, 6.006], [2.915, 6.08, 5.48], [0.958, 3.081, 10.067], [3.371, 5.82, 8.636], [4.822, 3.277, 6.924], [7.117, 3.914, 9.034], [9.824, 0.118, 9.812], [1.555, 5.878, 6.37], [6.759, 6.011, 11.102], [3.652, 4.265, 9.053], [3.831, 10.454, 5.493], [1.917, 5.953, 7.951], [3.85, 1.557, 8.703], [6.113, 4.17, 6.452], [1.349, 9.676, 12.085], [6.685, 7.115, 9.907], [1.274, 6.127, 14.664], [5.515, 0.207, 12.096], [1.891, 1.73, 6.346], [5.171, 9.845, 7.632], [2.117, 2.174, 10.852], [8.015, 0.734, 7.162], [0.844, 2.901, 6.85], [8.976, 6.178, 13.269], [9.223, 9.119, 5.996], [2.683, 10.059, 7.778], [0.941, 3.118, 8.464], [10.368, 9.097, 9.629], [7.604, 8.376, 9.506], [2.395, 0.167, 6.291], [2.636, 6.441, 12.429], [7.777, 9.664, 13.121], [8.362, 2.306, 6.983], [1.125, 8.942, 10.656], [4.749, 7.971, 5.574], [0.517, 7.113, 6.112], [4.431, 6.442, 5.959], [9.154, 8.081, 9.947], [0.293, 8.938, 8.111], [10.073, 2.536, 10.69], [5.069, 9.499, 6.033], [0.492, 0.002, 15.996], [1.599, 0.97, 20.174], [9.699, 6.19, 19.003], [4.221, 7.978, 22.523], [5.338, 6.23, 22.812], [6.704, -0.773, 24.284], [2.795, 2.616, 20.567], [4.22, 4.483, 22.523], [5.336, -0.772, 22.809], [3.372, 1.425, 14.852], [9.562, 6.186, 16.805], [8.002, 7.972, 23.912], [4.221, 0.98, 22.521], [2.76, -0.696, 20.321], [9.472, 4.476, 22.524], [6.748, 0.972, 22.326], [9.146, -0.778, 24.334], [10.936, 4.455, 18.607], [1.61, 4.305, 20.241], [2.753, 7.977, 23.916], [1.964, 1.186, 16.628], [3.897, 2.73, 24.336], [6.18, 3.926, 15.642], [1.065, 3.28, 13.409], [9.146, 2.721, 24.333], [5.336, 2.731, 22.809], [9.151, 6.224, 24.34], [7.998, 0.972, 23.91], [6.996, 0.928, 20.17], [5.733, 7.864, 18.544], [10.906, 1.21, 18.473], [2.751, 0.979, 23.911], [4.546, 6.211, 18.727], [1.455, 2.729, 24.285], [9.473, 7.972, 22.523], [1.554, 8.164, 20.237], [1.457, 2.944, 16.267], [10.59, 6.224, 22.815], [10.586, 2.724, 22.81], [1.502, 7.967, 22.332], [8.001, 4.473, 23.912], [0.63, 6.186, 20.631], [7.021, 7.974, 20.144], [3.902, 6.231, 24.342], [4.256, 2.75, 19.145], [5.577, 2.757, 20.73], [10.789, -0.688, 20.63], [5.659, -0.778, 20.658], [6.749, 7.97, 22.328], [6.709, 6.224, 24.286], [9.492, 2.788, 18.795], [5.647, 1.223, 18.641], [6.705, 2.727, 24.284], [2.75, 4.479, 23.915], [4.174, 2.892, 17.028], [1.498, 0.972, 22.328], [8.123, 1.246, 18.358], [6.813, 2.54, 17.084], [6.749, 4.474, 22.327], [6.158, 1.056, 15.821], [1.499, 4.473, 22.33], [8.138, 2.661, 20.408], [8.727, 3.06, 16.767], [3.897, -0.77, 24.334], [9.47, 0.971, 22.52], [8.456, 4.574, 18.823], [1.459, 6.223, 24.291], [1.455, -0.771, 24.285], [3.134, 7.488, 19.158], [7.069, 4.453, 20.259], [5.612, 6.105, 20.534], [10.587, -0.777, 22.81], [10.368, 6.54, 12.446], [4.321, -0.826, 18.772], [4.336, 4.216, 15.717], [2.934, 1.165, 18.514], [4.7, 0.128, 15.064], [8.23, 7.583, 18.352], [10.838, 7.94, 18.691], [2.386, 3.576, 12.239], [10.443, 4.374, 15.546], [8.256, 6.341, 20.536], [4.379, 5.784, 16.74], [9.568, -0.689, 18.261], [8.908, 7.348, 14.456], [8.025, 7.202, 16.387], [10.773, 2.737, 20.621], [1.154, 8.572, 13.291], [8.083, -0.812, 20.009], [8.506, 9.042, 16.305], [9.63, 9.571, 14.434], [2.841, 10.284, 12.24], [5.952, 4.029, 18.541], [3.328, 4.66, 19.253]]}, "notes_on_the_results": {"known_limit": "Where our DFT code holds a lanthanide's 4f shell in the core, it uses pslibrary's PAW files with an added f projector. That projector was set by agreement with VASP, so a repeat in VASP isn't wholly independent. "}, "run_times": ["melt and quench of 2 cells with the learned potential PET-MAD, 64 runs (166 atoms): 2,149 to 7,914 s each on 4 vCPUs (AMD EPYC, Intel Xeon).", "r²SCAN relaxation in our DFT code, 128 runs (166 atoms): 129 to 959 s each on 16 vCPUs (AMD EPYC, Intel Xeon).", "HSE06 single point in our DFT code, 4 runs (166 atoms): 522 to 1,186 s each on 16 vCPUs (AMD EPYC, Intel Xeon)."]}